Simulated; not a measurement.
{"formula": "Sr2ZnBiP", "space_group": "P2_1/m", "property": "dielectric response", "method": {"name": "r²SCAN perturbation theory for the field, and r²SCAN+rVV10 finite displacements for the vibrations, at 0 K", "program": "dft", "known_error": "In our tests against measurements, in r²SCAN, electronic permittivities of main-group and closed-shell compounds were typically 4% too high (65 crystals), and static ones under 20 were 4% off (85, mostly measured at room temperature)."}, "notes": ["In our tests on crystals that have gaps under 1.5 eV and no Pb or Bi, the electronic permittivity was up to 40% off.", "The indices and the reflectance, at normal incidence, hold well below the gap and above the vibrations, and the polarisability is by Clausius and Mossotti's relation. A single permittivity is a mean over directions, and the single index and the reflectance follow from the mean electronic permittivity. The principal indices are listed lowest first, and the birefringence is their spread.", "Tensors have x along a and y in the plane of a and b, and a Born tensor is that of the atom at its site's listed position, with a row for each direction of the field. An element's sites are numbered in the structure's order.", "The listed frequencies are harmonic, at Γ and transverse, with each degenerate set given once. Stability away from Γ wasn't calculated.", "The remaining notes are on the crystal's structure and ground state.", "Without spin–orbit coupling, the gap in r²SCAN+rVV10 of a compound of Pb, Bi or Po can be far wider than the real one, as it is in PbTe and Bi₂Te₃.", "With spin–orbit coupling a gap in r²SCAN+rVV10 is usually too narrow, so it needn't be nearer the real one than the gap without."], "caution": "Some of these results are doubtful; see the notes after them.", "structure": {"cell": {"a": 7.585, "b": 4.484, "c": 9.378, "beta": 106.74}, "sites": [["Sr", "2e", 0.1946, 0.25, 0.3932], ["Sr", "2e", 0.2259, 0.25, 0.9733], ["Zn", "2e", 0.5191, 0.25, 0.74], ["Bi", "2e", 0.6938, 0.25, 0.3014], ["P", "2e", 0.8286, 0.25, 0.8235]], "relaxed_in": "r²SCAN+rVV10", "starting_structure": "a calculated one from the Alexandria database"}, "values": {"static_permittivity": 17.3, "electronic_permittivity": 10.3, "ionic_permittivity": 7.07, "refractive_index": 3.21, "principal_refractive_indices": [2.747, 3.138, 3.664], "birefringence": 0.917, "reflectance_below_the_gap": 0.275, "electronic_polarisability_Å3_per_formula_unit": 27.6, "static_permittivity_tensor": [[18.5, 0, 1.5], [0, 20.1, 0], [1.5, 0, 13.5]], "electronic_permittivity_tensor": [[9.51, 0, 0.81], [0, 13.4, 0], [0.81, 0, 7.88]], "born_charges_e": [{"site": "Sr1", "mean": 2.34, "tensor": [[2.32, 0, 0.01], [0, 2.29, 0], [-0.05, 0, 2.42]]}, {"site": "Sr2", "mean": 2.5, "tensor": [[2.48, 0, 0.17], [0, 2.26, 0], [0.19, 0, 2.75]]}, {"site": "Zn", "mean": 1.39, "tensor": [[1.57, 0, 0.66], [0, 2.68, 0], [0.58, 0, -0.07]]}, {"site": "Bi", "mean": -2.83, "tensor": [[-2.35, 0, -0.25], [0, -4.03, 0], [-0.21, 0, -2.13]]}, {"site": "P", "mean": -3.4, "tensor": [[-4.01, 0, -0.58], [0, -3.2, 0], [-0.5, 0, -2.98]]}], "infrared_active_frequencies_cm-1": [65, 75, 78, 89, 100, 101, 147, 152, 172, 218, 225, 357], "permittivity_that_each_adds": [1.4, 0.35, 1.03, 0.64, 0.31, 0.02, 0.96, 0.03, 0.12, 0.79, 0.89, 0.53], "other_optical_frequencies_cm-1": [41, 45, 51, 69, 69, 93, 100, 104, 110, 131, 148, 168, 219, 228, 370], "highest_polar_longitudinal_frequency_cm-1": 386}, "ground_state": {"method": "r²SCAN+rVV10", "program": "dft", "energy_above_hull_meV_per_atom": 3, "magnetic_order": "none"}, "notes_on_the_results": {"notes": ["The least direct gap is only 0.69 eV in r²SCAN+rVV10, whose gaps are usually too narrow, and spin–orbit coupling is left out, so the electronic permittivity and the figures that follow from it may be far off.", "Of the 7.07 that the ions add to the mean permittivity, 1.40 comes from the vibration at 65 cm⁻¹ (kinetic energy 75% Sr and 21% Bi), 1.03 from that at 78 cm⁻¹ (46% Bi, 35% Sr and 17% Zn) and 0.96 from that at 147 cm⁻¹ (75% Zn and 25% Bi). The polar vibrations' mean frequency, weighted by what each adds and taken over inverse squares, is 96 cm⁻¹.", "The lowest optical vibration's kinetic energy is 70% Bi and 23% Sr, and the highest one's 78% P and 22% Zn.", "The structure's symmetry forbids piezoelectricity."]}, "run_times": {"this_property": ["r²SCAN+rVV10 finite-difference Γ-point phonons with their ground state (10 atoms, 120 k-points): 1.9 min on 16 vCPUs (AMD EPYC).", "r²SCAN DFPT permittivity and Born charges with their ground state (10 atoms, 120 k-points, further k-points of its own for the field's response): 2.2 min on 16 vCPUs (AMD EPYC).", "Together these used 65 vCPU-minutes."]}}